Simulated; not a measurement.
{"layers_of": "SiCl", "formula": "SiCl", "series": "Only the coverage changes.", "face": "Rh(111)", "about": "Part of a network of reactions for the thermal atomic layer deposition of Rh on itself. The slab was cut from the crystal at rev-vdW-DF2's lattice (a = 3.811 Å), and is 6.6 Å thick, with its lowest 50% of atoms held. In rev-vdW-DF2's tests of this slab with Cl, CO and an adatom, a finer k-mesh than the energies' moved an energy of adsorption by up to 0.01 eV (0.6%), a wider cell (where the site was the same) by 0.04 eV (2.1%), and more held layers by 0.06 eV (3.0%), where the percentages are of those energies' mean size. The clean slab has no moment in rev-vdW-DF2, but r²SCAN+rVV10 has a magnetic state that is 3 meV an atom lower, which isn't used.", "method": "Plane-wave PAW DFT in our DFT code. rev-vdW-DF2 made the structures and vibrations, from starts that learned potentials proposed, and r²SCAN+rVV10, optB88-vdW and RPBE are single points on those structures. optB88-vdW is close kin to rev-vdW-DF2, so their agreement shows little. RPBE has no dispersion, so it binds large fragments too weakly, to the slab and to each other. A star marks what is adsorbed. Energies are electronic, with no zero-point energy unless they say so. PET-MAD ran with D3 dispersion. The slab is Rh64, with its lowest 32 atoms held, in a cell of 1.01 nm² by 25 Å, with a dipole correction. Its k-mesh is 2×2 shifted for structures and 3×3 shifted for energies, which are extrapolated from a Gaussian smearing of 0.2 eV. Each energy had a search for lower electronic states. rev-vdW-DF2's also tested for a magnet, and the other methods have spin only where it found one. Each layer is the lowest that was found with every copy whole and touching the slab, and with no atom of the slab over about 1.8 Å from its site. It has to repeat with the cell, so an order that doesn't fit is missed. Copies may not come within bonding distance, of about 1.25 single bonds, except by metal, Si or B atoms, or as bare P. Nothing here tests a layer against breaking up, or against a compound of the film.", "known_errors": ["Against 9 binding energies of H, O and small molecules on Ru, Rh and Ir, derived from measurements, the mean absolute error was 0.33 eV (29% of the mean size) in rev-vdW-DF2, 0.49 (43%) in r²SCAN+rVV10, 0.33 (29%) in optB88-vdW and 0.29 (25%) in RPBE. In rev-vdW-DF2, all of them were too strong. RPBE's error is mostly that of NH₃ and two alkanes, which it binds too weakly or not at all. In rev-vdW-DF2, 7 differences between them of over 0.2 eV (0.61 on average) were 25% off, and 100% had the right sign. So rev-vdW-DF2 missed our pass mark (0.2 eV and 25%, with differences under 50% off and 85% right in sign). Trends between faces are barely tested. No measured case had a halogen, a precursor or a large ligand, or was on Mo or a compound.", "Against the 7 densest layers seen in vacuum on Ru and Rh, the mean absolute error was 0.10 of a layer (17% of the mean size) in rev-vdW-DF2, 0.14 (23%) in r²SCAN+rVV10, 0.10 (17%) in optB88-vdW and 0.08 (14%) in RPBE. Ours end where one more molecule binds by under 30 kT, partly at assumed temperatures, and Cl's and Br's were 56% and 31% too dense in rev-vdW-DF2, though slow sticking may limit the measured ones. Against 2 measured falls of binding with coverage on Ru, the mean absolute error was 0.18 eV (41% of the mean size) in rev-vdW-DF2, 0.15 (34%) in r²SCAN+rVV10, 0.18 (40%) in optB88-vdW and 0.07 (16%) in RPBE. So rev-vdW-DF2 met our pass mark (20% in the layers, and 0.2 eV and 50% in the falls). No measured case was of a large ligand, or on Mo or a compound.", "For 42 random fragments and faces, a search twice as long from another seed differed by 0.010 eV a copy on average over 216 counts (4% of their mean change with coverage), and 0.24 at worst, where no atom of the slab had moved by over 0.8 Å. Where one had, it was 0.037 eV a copy on average over 69 counts (11% of their mean change with coverage), and 0.23 at worst.", "In 54 random cases with no spin in the narrower cells, VASP's r²SCAN+rVV10 gave the changes in a copy's mean energy with coverage within 0.011 eV of this program's on average (2.4% of their mean size), and 0.05 eV at worst."], "search": "At each count the learned potential PET-MAD began 64 to 96 relaxations, of ordered and random arrangements and of changes to the lowest. Another learned potential also ranked the lowest, with short anneals. DFT relaxed up to 4 of each count, and a lower one may exist.", "reaction": "SiH4(g) + HCl(g) → SiCl* + 2.5 H2(g)", "how_to_read": "A further copy's energy is the mean for those added since the row before. Structures have z from the clean slab's highest atom. Only the last listed copy vibrates, with everything else still, and it needn't be a typical one.", "clean_face_in_rev-vdW-DF2": {"sides_Å": [[10.78, 0.0], [-5.39, 9.34]], "repeats_of_its_smallest_cell": 16, "work_function_eV": 5.43, "highest_atoms_Å": "Rh -0.01 0.00 -2.17; Rh -1.35 2.34 -2.17; Rh -2.70 4.67 -2.17; Rh -4.05 7.00 -2.17; Rh 2.69 0.00 -2.17; Rh 1.34 2.34 -2.17; Rh -0.01 4.67 -2.17; Rh -1.35 7.01 -2.17; Rh 5.38 0.00 -2.17; Rh 4.04 2.34 -2.17; Rh 2.69 4.67 -2.17; Rh 1.34 7.01 -2.17; Rh 8.08 0.00 -2.17; Rh 6.73 2.34 -2.17; Rh 5.38 4.67 -2.17; Rh 4.04 7.01 -2.17; Rh -0.01 1.56 0.00; Rh -1.35 3.89 0.00; Rh -2.70 6.23 0.00; Rh -4.05 8.56 0.00; Rh 2.69 1.56 0.00; Rh 1.34 3.89 0.00; Rh -0.01 6.23 0.00; Rh -1.36 8.56 0.00; Rh 5.38 1.56 0.00; Rh 4.04 3.89 0.00; Rh 2.69 6.23 0.00; Rh 1.34 8.56 0.00; Rh 8.08 1.56 0.00; Rh 6.73 3.89 0.00; Rh 5.38 6.23 0.00; Rh 4.03 8.56 0.00"}, "layers": [{"copies": 1, "per_nm²": 1.0, "each_further_copy_eV": {"rev-vdW-DF2": -2.87, "r²SCAN+rVV10": -3.07, "optB88-vdW": -2.8, "RPBE": -2.3, "range": "0.77 eV, 28% of their mean size (0.27 eV without RPBE)", "signs": "agree"}, "in_rev-vdW-DF2": {"copies_by_their_bonds": {"Si to 3 Rh": 1}, "bonds_to_the_slab_Å": {"Si–Rh": "2.29 to 2.30"}, "mean_bader_charge_e": 0.79, "work_function_eV": 5.44, "largest_move_of_a_slab_atom_Å": 0.11, "the_last_copy's_wavenumbers_cm-1": "57 57 221 221 224 601", "structure_Å": "Si 6.73 2.34 1.67; Cl 6.74 2.33 3.72"}}, {"copies": 3, "per_nm²": 3.0, "each_further_copy_eV": {"rev-vdW-DF2": -2.92, "r²SCAN+rVV10": -3.15, "optB88-vdW": -2.84, "RPBE": -2.28, "range": "0.87 eV, 31% of their mean size (0.31 eV without RPBE)", "signs": "agree"}, "mean_of_all_copies_eV": {"rev-vdW-DF2": -2.9, "r²SCAN+rVV10": -3.12, "optB88-vdW": -2.83, "RPBE": -2.29}, "in_rev-vdW-DF2": {"copies_by_their_bonds": {"Si to 3 Rh": 3}, "bonds_to_the_slab_Å": {"Si–Rh": "2.27 to 2.32"}, "to_the_nearest_other_copy_Å": "3.41", "mean_bader_charge_e": 0.81, "work_function_eV": 5.32, "largest_move_of_a_slab_atom_Å": 0.21, "the_last_copy's_wavenumbers_cm-1": "57 74 215 236 241 602", "structure_Å": "Si -0.15 7.87 1.80; Cl -0.32 7.97 3.84; Si 0.01 4.47 1.72; Cl 0.01 4.26 3.76; Si 2.88 9.43 1.72; Cl 3.05 9.53 3.76"}}, {"copies": 4, "per_nm²": 4.0, "each_further_copy_eV": {"rev-vdW-DF2": -2.88, "r²SCAN+rVV10": -3.14, "optB88-vdW": -2.79, "RPBE": -2.17, "range": "0.97 eV, 35% of their mean size (0.35 eV without RPBE)", "signs": "agree"}, "mean_of_all_copies_eV": {"rev-vdW-DF2": -2.9, "r²SCAN+rVV10": -3.12, "optB88-vdW": -2.82, "RPBE": -2.26}, "in_rev-vdW-DF2": {"copies_by_their_bonds": {"Si to 3 Rh": 4}, "bonds_to_the_slab_Å": {"Si–Rh": "2.26 to 2.31"}, "to_the_nearest_other_copy_Å": "3.33", "mean_bader_charge_e": 0.82, "work_function_eV": 5.21, "largest_move_of_a_slab_atom_Å": 0.19, "the_last_copy's_wavenumbers_cm-1": "77 80 222 243 263 604", "structure_Å": "Si 0.18 9.23 1.77; Cl 0.40 9.10 3.80; Si -2.87 7.88 1.79; Cl -3.09 8.01 3.82; Si 5.22 3.21 1.79; Cl 5.00 3.34 3.82; Si -2.52 4.57 1.77; Cl -2.29 4.44 3.80"}}, {"copies": 5, "per_nm²": 5.0, "each_further_copy_eV": {"rev-vdW-DF2": -2.89, "r²SCAN+rVV10": -3.07, "optB88-vdW": -2.82, "RPBE": -2.12, "range": "0.95 eV, 35% of their mean size (0.25 eV without RPBE)", "signs": "agree"}, "mean_of_all_copies_eV": {"rev-vdW-DF2": -2.89, "r²SCAN+rVV10": -3.11, "optB88-vdW": -2.82, "RPBE": -2.23}, "in_rev-vdW-DF2": {"copies_by_their_bonds": {"Si to 3 Rh": 5}, "bonds_to_the_slab_Å": {"Si–Rh": "2.26 to 2.31"}, "to_the_nearest_other_copy_Å": "3.32 to 3.91", "mean_bader_charge_e": 0.82, "work_function_eV": 5.18, "largest_move_of_a_slab_atom_Å": 0.2, "the_last_copy's_wavenumbers_cm-1": "79 80 223 246 265 604", "structure_Å": "Si 0.18 9.23 1.77; Cl 0.42 9.09 3.80; Si -2.86 7.89 1.79; Cl -3.07 8.02 3.82; Si 5.21 3.20 1.79; Cl 5.00 3.32 3.82; Si 1.25 2.39 1.70; Cl 1.19 2.43 3.75; Si -2.55 4.58 1.78; Cl -2.31 4.44 3.81"}}, {"copies": 6, "per_nm²": 6.0, "each_further_copy_eV": {"rev-vdW-DF2": -2.95, "r²SCAN+rVV10": -3.12, "optB88-vdW": -2.9, "RPBE": -2.14, "range": "0.98 eV, 35% of their mean size (0.22 eV without RPBE)", "signs": "agree"}, "mean_of_all_copies_eV": {"rev-vdW-DF2": -2.9, "r²SCAN+rVV10": -3.11, "optB88-vdW": -2.83, "RPBE": -2.22}, "in_rev-vdW-DF2": {"copies_by_their_bonds": {"Si to 3 Rh": 6}, "bonds_to_the_slab_Å": {"Si–Rh": "2.27 to 2.33"}, "to_the_nearest_other_copy_Å": "3.35 to 3.37", "mean_bader_charge_e": 0.81, "work_function_eV": 5.17, "largest_move_of_a_slab_atom_Å": 0.2, "the_last_copy's_wavenumbers_cm-1": "56 87 218 234 240 599", "structure_Å": "Si -2.55 4.79 1.74; Cl -2.35 4.94 3.78; Si 5.31 3.16 1.82; Cl 5.27 3.18 3.87; Si -0.04 9.15 1.74; Cl -0.06 8.90 3.78; Si 9.30 0.86 1.81; Cl 9.06 0.99 3.84; Si 4.00 6.82 1.74; Cl 3.95 6.67 3.79; Si 1.48 2.46 1.74; Cl 1.59 2.58 3.79"}}, {"copies": 7, "per_nm²": 7.0, "each_further_copy_eV": {"rev-vdW-DF2": -2.8, "r²SCAN+rVV10": -2.98, "optB88-vdW": -2.75, "RPBE": -1.94, "range": "1.04 eV, 40% of their mean size (0.23 eV without RPBE)", "signs": "agree"}, "mean_of_all_copies_eV": {"rev-vdW-DF2": -2.89, "r²SCAN+rVV10": -3.09, "optB88-vdW": -2.82, "RPBE": -2.18}, "in_rev-vdW-DF2": {"copies_by_their_bonds": {"Si to 3 Rh": 7}, "bonds_to_the_slab_Å": {"Si–Rh": "2.24 to 2.35"}, "to_the_nearest_other_copy_Å": "3.13 to 3.43", "mean_bader_charge_e": 0.81, "work_function_eV": 5.13, "largest_move_of_a_slab_atom_Å": 0.3, "the_last_copy's_wavenumbers_cm-1": "61 83 199 229 258 594", "structure_Å": "Si 0.13 4.73 1.76; Cl 0.28 4.81 3.80; Si 0.22 9.20 1.81; Cl 0.52 9.01 3.82; Si 3.83 2.50 1.76; Cl 3.61 2.60 3.80; Si -2.72 7.62 1.83; Cl -2.76 7.39 3.86; Si 7.89 3.09 1.77; Cl 7.70 3.13 3.81; Si 10.75 0.25 1.79; Cl 10.76 0.60 3.81; Si 3.99 6.76 1.73; Cl 3.96 6.54 3.77"}}, {"copies": 8, "per_nm²": 7.9, "each_further_copy_eV": {"rev-vdW-DF2": -2.71, "r²SCAN+rVV10": -3.0, "optB88-vdW": -2.57, "RPBE": -1.61, "range": "1.39 eV, 56% of their mean size (0.43 eV without RPBE)", "signs": "agree"}, "mean_of_all_copies_eV": {"rev-vdW-DF2": -2.87, "r²SCAN+rVV10": -3.08, "optB88-vdW": -2.79, "RPBE": -2.11}, "in_rev-vdW-DF2": {"copies_by_their_bonds": {"Si to 3 Rh": 8}, "bonds_to_the_slab_Å": {"Si–Rh": "2.25 to 2.31"}, "to_the_nearest_other_copy_Å": "3.26", "mean_bader_charge_e": 0.81, "work_function_eV": 4.98, "largest_move_of_a_slab_atom_Å": 0.17, "the_last_copy's_wavenumbers_cm-1": "91 104 221 236 255 602", "structure_Å": "Si 9.31 0.85 1.80; Cl 9.14 0.95 3.84; Si 1.47 2.26 1.79; Cl 1.64 2.16 3.83; Si 4.16 6.93 1.79; Cl 4.34 6.83 3.83; Si 0.12 9.27 1.79; Cl 0.29 9.17 3.83; Si -2.57 4.60 1.79; Cl -2.40 4.50 3.83; Si 5.27 3.18 1.80; Cl 5.10 3.28 3.84; Si -2.82 7.85 1.80; Cl -2.98 7.95 3.84; Si 1.22 5.52 1.80; Cl 1.06 5.61 3.84"}}, {"copies": 9, "per_nm²": 8.9, "each_further_copy_eV": {"rev-vdW-DF2": -1.43, "r²SCAN+rVV10": -1.58, "optB88-vdW": -1.26, "RPBE": -0.34, "range": "1.24 eV, 108% of their mean size (0.32 eV without RPBE)", "signs": "agree"}, "mean_of_all_copies_eV": {"rev-vdW-DF2": -2.71, "r²SCAN+rVV10": -2.92, "optB88-vdW": -2.62, "RPBE": -1.91}, "in_rev-vdW-DF2": {"copies_by_their_bonds": {"Si to 3 Rh": 9}, "bonds_to_the_slab_Å": {"Si–Rh": "2.22 to 2.37"}, "to_the_nearest_other_copy_Å": "2.99 to 3.16", "mean_bader_charge_e": 0.81, "work_function_eV": 4.93, "largest_move_of_a_slab_atom_Å": 0.49, "the_last_copy's_wavenumbers_cm-1": "108 113 213 226 281 594", "structure_Å": "Si -1.68 5.26 1.89; Cl -1.95 5.11 3.91; Si 2.94 7.94 1.79; Cl 3.19 8.09 3.82; Si 6.78 2.19 1.88; Cl 6.84 1.99 3.92; Si 3.70 2.15 1.77; Cl 3.30 1.92 3.77; Si 1.56 5.15 1.86; Cl 1.58 4.98 3.91; Si -4.02 7.38 1.75; Cl -3.96 7.93 3.72; Si 5.27 4.79 1.87; Cl 5.13 4.94 3.92; Si -1.00 2.18 1.75; Cl -0.51 1.96 3.72; Si -0.15 8.14 1.85; Cl -0.30 8.25 3.89"}}, {"copies": 10, "per_nm²": 9.9, "each_further_copy_eV": {"rev-vdW-DF2": -0.15, "r²SCAN+rVV10": -0.39, "optB88-vdW": 0.11, "RPBE": 1.11, "range": "1.50 eV, 341% of their mean size (0.50 eV without RPBE)", "signs": "differ"}, "mean_of_all_copies_eV": {"rev-vdW-DF2": -2.45, "r²SCAN+rVV10": -2.66, "optB88-vdW": -2.35, "RPBE": -1.61}, "in_rev-vdW-DF2": {"copies_by_their_bonds": {"Si to 3 Rh": 8, "Si to 4 Rh": 2}, "bonds_to_the_slab_Å": {"Si–Rh": "2.22 to 2.97"}, "to_the_nearest_other_copy_Å": "2.88 to 3.01", "contacts_of_bonding_length_between_copies": {"Si–Si": 2}, "mean_bader_charge_e": 0.8, "work_function_eV": 4.73, "largest_move_of_a_slab_atom_Å": 0.42, "the_last_copy_is_bonded": "Si to 4 Rh", "the_last_copy's_wavenumbers_cm-1": "108 111 171 225 300 590", "structure_Å": "Si -1.50 6.51 1.78; Cl -1.68 6.32 3.82; Si 8.34 0.10 1.86; Cl 8.45 0.13 3.90; Si 2.89 3.12 1.86; Cl 3.02 3.12 3.90; Si 5.40 0.30 1.89; Cl 5.39 0.52 3.93; Si 0.00 2.93 1.88; Cl 0.00 2.73 3.92; Si 5.40 7.73 1.78; Cl 5.39 7.68 3.81; Si 5.39 4.71 1.76; Cl 5.39 4.80 3.78; Si 2.44 0.09 1.86; Cl 2.33 0.12 3.90; Si 7.91 3.12 1.86; Cl 7.77 3.12 3.89; Si 1.50 6.50 1.78; Cl 1.69 6.32 3.82"}}, {"copies": 11, "per_nm²": 10.9, "each_further_copy_eV": {"rev-vdW-DF2": 0.75, "r²SCAN+rVV10": 1.05, "optB88-vdW": 0.77, "RPBE": 1.99, "range": "1.24 eV, 109% of their mean size (0.30 eV without RPBE)", "signs": "agree"}, "mean_of_all_copies_eV": {"rev-vdW-DF2": -2.16, "r²SCAN+rVV10": -2.32, "optB88-vdW": -2.06, "RPBE": -1.28}, "in_rev-vdW-DF2": {"copies_by_their_bonds": {"Si to 3 Rh": 10, "no bond to the slab": 1}, "bonds_to_the_slab_Å": {"Si–Rh": "2.23 to 3.00"}, "to_the_nearest_other_copy_Å": "2.33 to 3.02", "contacts_of_bonding_length_between_copies": {"Si–Si": 9}, "mean_bader_charge_e": 0.65, "work_function_eV": 5.26, "largest_move_of_a_slab_atom_Å": 0.31, "the_last_copy_is_bonded": "no bond to the slab", "the_last_copy's_wavenumbers_cm-1": "127 127 184 358 358 504", "structure_Å": "Si -1.28 2.29 1.83; Cl -1.30 2.30 3.88; Si 3.96 2.30 1.83; Cl 3.98 2.31 3.88; Si -0.29 7.95 1.81; Cl -1.11 8.42 3.61; Si 2.97 7.96 1.82; Cl 3.79 8.42 3.62; Si 4.90 4.95 2.09; Cl 3.98 5.48 3.90; Si -2.22 4.94 2.09; Cl -1.31 5.48 3.90; Si 1.35 0.78 1.80; Cl 1.34 0.78 3.83; Si 1.33 5.12 1.82; Cl 1.34 4.18 3.62; Si -4.05 7.09 1.83; Cl -4.05 7.07 3.88; Si 6.74 1.78 2.09; Cl 6.73 0.73 3.90; Si 6.73 3.90 3.07; Cl 6.73 3.90 5.16"}}], "denser_layers": "The search stopped once further copies bound over 3.5 eV more weakly than a lone one on PET-MAD. ", "lower_structures": ["In rev-vdW-DF2, with 11 in the cell, a start in which a copy broke up ended 1.38 eV a cell lower, so that layer is at best metastable."], "whether_the_methods_agree_on_further_copies": {"margin_eV": 0.05, "on_each_member's_sign": {"agree": 9, "disagree": 1}, "on_each_pair's_order": {"agree": 33, "disagree": 3, "too_close_to_tell": 9}}, "run_times": ["a search for a fragment's layers with the learned potential PET-MAD (86 atoms): 1,353 s on 16 vCPUs (AMD EPYC).", "anneals by molecular dynamics, and relaxations with a learned potential, and not DFT, 10 runs (66 to 86 atoms): 107 to 138 s each on one shared H100.", "relaxations with a learned potential, and not DFT, 10 runs (66 to 86 atoms): 1 to 2 s each on one shared H100.", "rev-vdW-DF2 relaxation of a slab in our DFT code, 40 runs (64 to 86 atoms): 27 to 166 s each on 16 vCPUs (AMD EPYC, Intel Xeon).", "rev-vdW-DF2 single point on a slab in our DFT code, with a search for lower electronic states, 12 runs (64 to 86 atoms): 18 to 311 s each on 16 vCPUs (AMD EPYC).", "r²SCAN+rVV10 single point on a slab in our DFT code, with a search for lower electronic states, 11 runs (64 to 86 atoms): 101 to 176 s each on 16 vCPUs (AMD EPYC).", "optB88-vdW single point on a slab in our DFT code, with a search for lower electronic states, 11 runs (64 to 86 atoms): 35 to 60 s each on 16 vCPUs (AMD EPYC).", "RPBE single point on a slab in our DFT code, with a search for lower electronic states, 11 runs (64 to 86 atoms): 29 to 51 s each on 16 vCPUs (AMD EPYC).", "rev-vdW-DF2 force constants of an adsorbate by finite differences in our DFT code, 10 runs (66 to 86 atoms): 137 to 283 s each on 16 vCPUs (AMD EPYC)."]}